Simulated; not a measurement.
{"formula": "CsTlCuCl4", "space_group": "P2_1/m", "property": "relaxed structure and formation energy", "method": {"name": "r²SCAN+rVV10", "program": "our DFT code"}, "notes": ["The values with spin–orbit coupling rest on a further run, with no atom moved and the spins started along c. All the others leave it out. In our tests on six compounds, our DFT code and VASP differed by 0.01 eV per atom on average in the coupling's effect on the formation energy.", "The hull is built from a list of measured and predicted phases of these elements, in the same method. Most of those were relaxed by a learned potential and then loosely by DFT, which in a few left the potential's cell as it was.", "In our tests the cohesive energies of 22 transition metals missed by 0.4 eV per atom on average, and a compound carries its elements' errors in proportion.", "Without spin–orbit coupling, which lowers free atoms of Tl, Pb, Bi and Po, the cohesive energy is too high.", "A label such as Cl1 counts that element's sites, in the structure's order.", "The formation energy is relative to bcc Cs, hcp Tl, fcc Cu and Cl₂ molecules.", "Our list of phases has no other structure of this formula, so none was compared.", "r²SCAN binds monovalent Cu in halides too weakly against divalent Cu and the metal, by 0.3 to 0.5 eV for each Cu atom in our tests against measurement. So it makes the real CuCl, CuBr and CuI unstable, and halides with less Cu too stable.", "Its gap is called direct or indirect in the zone of the magnetic cell, which is twice as large as the crystal's primitive cell and folds its bands.", "Without a U, the gap in r²SCAN+rVV10 of a compound with moments on an open d shell can be several times too narrow.", "r²SCAN+rVV10 can choose the wrong magnetic order, or give one to a crystal that really has none."], "values": {"formation_energy_eV_per_atom": -1.368, "energy_above_hull_meV_per_atom": 35, "cohesive_energy_eV_per_atom": 3.16, "band_gap_eV": 0.75, "gap_is_direct": false, "least_direct_gap_eV": 0.76, "density_g_per_cm3": 4.44, "volume_Å3_per_atom": 29.02, "magnetic_order": "antiferromagnetic", "kind_of_order_is_decided_in_this_method": true, "net_moment_μB_per_formula_unit": 0.0, "formation_energy_with_spin_orbit_eV_per_atom": -1.343, "band_gap_with_spin_orbit_eV": 0.74, "dimensions_of_bonding": 3, "is_polar": false, "nearest_neighbours_Å": {"Cu–Cl": 2.22, "Tl–Cl": 3.07, "Cs–Cl": 3.43}, "neighbours": {"Cs": "11 Cl at 3.43 to 3.91 Å and 1 Cu at 3.82 Å", "Tl": "7 Cl at 3.07 to 3.50 Å and 2 Cu at 3.34 and 3.49 Å [2 more Cl at 3.72 Å]", "Cu": "4 Cl (1 at 2.22, 2 at 2.24 and 1 at 2.25 Å) and 1 Tl at 3.34 Å [CuCl₄, with angles of 100, 122 and 138°]", "Cl1": "1 Cu at 2.25 Å, 2 Tl at 3.07 and 3.16 Å and 1 Cs at 3.43 Å", "Cl2": "1 Cu at 2.22 Å, 1 Tl at 3.43 Å and 4 Cs (2 at 3.61 and 2 at 3.66 Å)", "Cl3": "1 Cu at 2.24 Å, 2 Tl at 3.13 and 3.50 Å and 3 Cs (1 at 3.63, 1 at 3.69 and 1 at 3.91 Å)"}, "lowest_mixture_of_other_formulas": [{"formula": "CsCuCl3", "space_group": "P6_122", "share_of_atoms": 0.714, "formation_energy_eV_per_atom": -1.479, "structure_is_from": "the Materials Project"}, {"formula": "TlCl", "space_group": "Pm-3m", "share_of_atoms": 0.286, "formation_energy_eV_per_atom": -1.214, "structure_is_from": "the Materials Project"}], "energy_above_that_mixture_meV_per_atom": 35}, "structure": {"cell": {"a": 6.077, "b": 7.276, "c": 9.339, "beta": 100.31}, "sites": [["Cs", "2e", 0.2497, 0.25, 0.4111], ["Tl", "2e", 0.6737, 0.25, 0.9651], ["Cu", "2e", 0.1131, 0.25, 0.7952], ["Cl", "2e", 0.2014, 0.25, 0.0397], ["Cl", "2e", 0.808, 0.25, 0.6239], ["Cl", "4f", 0.2657, 0.5189, 0.7483]], "relaxed_in": "r²SCAN+rVV10", "before_relaxation": {"source": "a calculated one from the Alexandria database", "space_group": "P2_1/m", "cell": {"a": 6.391, "b": 7.635, "c": 9.678, "beta": 103.05}, "sites": [["Cs", "2e", 0.2309, 0.25, 0.4153], ["Tl", "2e", 0.6781, 0.25, 0.9748], ["Cu", "2e", 0.1067, 0.25, 0.7961], ["Cl", "2e", 0.2091, 0.25, 0.0359], ["Cl", "2e", 0.7996, 0.25, 0.6289], ["Cl", "4f", 0.2422, 0.5131, 0.7518]]}}, "notes_on_the_results": {"notes": ["DFT reaches this structure both by itself and after a learned potential has taken the relaxation's first steps. No distortion of lower symmetry was looked for, except any that an order of spins or orbitals brings, so the crystal may be unstable against one.", "Through its 7 Cl, Tl shares a face with 1 Cu, edges with 2 Tl and 1 Cu, and corners with 2 Tl and 2 Cu. Through its 4 Cl, Cu shares a face with 1 Tl, an edge with 1 Tl, and corners with 2 Tl. That count leaves out Cs."], "on_the_method": {"known_error": "On compounds with a large volume per atom in our tests, it missed measured formation enthalpies by 0.06 eV per atom and volumes by 1.7% on average. Its competing phases and elements may have used any of our builds. Put on one zero, their energies agreed within 0.13 meV per atom in nine of ten, but about one magnetic run in fifty ended in another state."}}, "run_times": {"relaxation_and_ground_state": ["The learned potential PET-MAD, first guess at the structure, which DFT may not use (14 atoms): 14 s on 4 vCPUs (AMD EPYC).", "Our DFT code, r²SCAN+rVV10 single point, 3 runs (14 atoms): from 8 s (54 k-points, light settings) to 16 s (24 k-points, spin-polarised) on 4 vCPUs (AMD EPYC), summing to 37 s.", "Our DFT code, r²SCAN+rVV10 single point, 16 runs (spin-polarised): from 7 s (14 atoms, 60 k-points, light settings) to 36 s (14 atoms, 96 k-points) on 16 vCPUs, summing to 4.6 min.", "Our DFT code, r²SCAN+rVV10 relaxation, 6 runs (spin-polarised): from 14 s (14 atoms, 24 k-points, 2 steps) to 53 s (28 atoms, 48 k-points, 2 steps) on 16 vCPUs (Intel Xeon), summing to 2.7 min.", "Our DFT code, r²SCAN+rVV10 single point with band energies, 3 runs (28 atoms, spin-polarised): from 22 s (18 k-points, bands at 15 k-points) to 3.6 min (48 k-points, bands at 125 k-points) on 16 vCPUs, summing to 5.0 min.", "Our DFT code, r²SCAN+rVV10+SOC single point with band energies (28 atoms, 18 k-points, bands at 15 k-points): 2.2 min on 16 vCPUs (Intel Xeon).", "Together these used 4.0 vCPU-hours."]}}